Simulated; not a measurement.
{"formula": "TaCo2B3", "space_group": "Pnma", "property": "magnetic ground state among collinear orders", "method": {"name": "r²SCAN", "program": "dft", "known_error": "On metals of V to Ni other than oxides and halides in our tests, it told rightly whether a magnet has a net moment or is an antiferromagnet in 82 of 96, made strong magnets' net moments 14% too large on average, and gave moments to 13 of 22 that have no magnetic order. Its competing phases and elements may have used one too. Put on one zero, their energies agreed within 0.13 meV per atom in nine of ten, but about one magnetic run in fifty ended in another state."}, "notes": ["The moments are spins alone, and a site's is that within a sphere whose radius is about 0.4 of its atom's shortest bond.", "A label such as Co1 counts that element's sites, in the structure's order.", "The values with spin–orbit coupling rest on a further run, with no atom moved and the spins started along c. All the others leave it out.", "Moments that are too large can reverse the polarisation's sign, as they do in iron.", "r²SCAN puts the magnetic metals Cr, Fe and Co too low in energy beside many of their compounds, so one that has been made can seem unstable, most of all where that element is among its competing phases.", "In our tests r²SCAN made most magnetic metals' net moments too large, a few by over half. A weak moment can be several times too large, and even a large one may not be real."], "caution": "Some of these results are doubtful; see the notes after them.", "values": {"magnetic_order": "ferromagnetic", "kind_of_order_is_decided_in_this_method": true, "net_moment_μB_per_formula_unit": 1.74, "magnetisation_T": 0.38, "site_moments_μB": {"Ta": 0.05, "Co1": 1.09, "Co2": 0.68}, "spin_polarisation_at_fermi_level_percent": -8, "with_spin_orbit": {"sizes_of_spin_moments_μB": {"Co": {"from": 0.66, "to": 1.08}}, "net_spin_moment_μB_per_formula_unit": 1.71}, "without_it_on_the_same_k_points": {"sizes_of_spin_moments_μB": {"Co": {"from": 0.67, "to": 1.09}}, "net_spin_moment_μB_per_formula_unit": 1.72}, "list_of_orders": [{"order": "parallel spins", "energy_meV_per_magnetic_atom": 0}, {"order": "spins opposed in all of the Co2–Co2 pairs at 2.42 Å, half of the Co1–Co1 pairs at 4.76 Å and half of the Co2–Co2 pairs at 5.92 Å", "energy_meV_per_magnetic_atom": 9.2}, {"order": "spins opposed in none of the Co2–Co2 pairs at 2.42 Å, all of the Co1–Co1 pairs at 4.76 Å and all of the Co2–Co2 pairs at 5.92 Å", "energy_meV_per_magnetic_atom": 14.3}]}, "structure": {"cell": {"a": 5.345, "b": 3.242, "c": 12.245}, "sites": [["Ta", "4c", 0.0415, 0.25, 0.1846], ["Co", "4c", 0.0161, 0.25, 0.4108], ["Co", "4c", 0.1493, 0.25, 0.9658], ["B", "4c", 0.1258, 0.25, 0.6896], ["B", "4c", 0.2634, 0.25, 0.5544], ["B", "4c", 0.2979, 0.25, 0.815]], "relaxed_in": "r²SCAN", "starting_structure": "a calculated one from the Materials Cloud three-dimensional crystals database, as copied in the data set Massive Atomic Diversity"}, "ground_state": {"method": "r²SCAN", "program": "dft", "energy_above_hull_meV_per_atom": 12}, "notes_on_the_results": {"notes": ["By their coarse meshes of k-points, the list's energies can be several meV off.", "The polarisation is averaged over about 0.1 eV, and is negative since it favours the minority spin.", "This is the lowest state found from 21 collinear starts. The list's distances and energies, per Co, are from rougher runs with fewer k-points, on the structure relaxed from parallel spins. With the two compared states relaxed and with the full k-points, the best other state lies 6.0 meV per Co higher. The list leaves out further states, from +15.5 up."]}}